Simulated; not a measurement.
{"material": "amorphous Ta₈₂Al₁₈ oxide", "family": "amorphous high-κ oxides", "design": {"base": "Ta", "second": "Al", "second_percent": 18, "third": null, "third_percent": 0, "fourth": null, "fourth_percent": 0, "nitrogen": 0}, "nominal_atomic_percent": {"Al": 5.42, "O": 69.88, "Ta": 24.7}, "method": "One cell of this glass, which learned potentials quenched from the melt and DFT then relaxed. One cell's values scatter about the glass's. Springs kept the hot anions from pairing. So fast a quench leaves more disorder than a real glass has, and the composition may really crystallise or unmix. VASP then calculated the cells in r²SCAN+rVV10 at one k-point, without spin. A cell counts as relaxed if no force is over 0.15 eV/Å. A learned potential proposes how the ions follow a strain or a field, and directions in which it slides are pinned. That can leave one cell's modulus a fifth too high. The moduli are Voigt's averages, an upper bound. Neighbours are counted within 1.32 times the cation's usual distance to its three nearest anions, and their means are over the cations. The mean bond length averages each kind of bond's median. The formation energy is from the elements' crystals and molecules, whose runs had their own cutoff and k-meshes, with no correction. The electrons' responses are plain r²SCAN's. The spectrum is of independent electrons on a finer mesh, with the empty bands raised by HSE06's shift. Tauc's line is fitted where α is 30,000 to 200,000 per cm, and no gap is given where it ends well below the cells' lowest transitions. The index is at 633 nm, from ε∞ in a finite field, with that spectrum's dispersion.", "check_against_measurements": {"summary": "Against measurements on dense films and bulk glasses of oxides and oxynitrides, this method's mean error, and its root-mean-square error in a change, were: density 1% low and 5% (45 cases); Young's modulus 18% low and 21% (29 cases); index 1% high and 3% (34 cases); dielectric constant κ 3% low and 37% (76 cases); Tauc gap 13% low and 23% (31 cases, and 1 with no value). Over amorphous materials of all sorts, they were 1% high and 2% for 50 bond lengths, and 1% high and 13% for 53 coordination numbers. No formation energy or thermal conductivity was compared.", "properties": {"density": {"bar": "met", "least_change_taken_as_resolved": "12%"}, "Young's modulus": {"bar": "missed, with an error in a change of 21% (23% among films), against a bar of 11% and 64% for predicting no change", "least_change_taken_as_resolved": "26%"}, "refractive index": {"bar": "missed, with an error in a change of 4.1% among films, against a bar of 3.5% and 19% for predicting no change", "least_change_taken_as_resolved": "7%"}, "dielectric constant κ": {"bar": "missed, with an error in a change of 37% (45% among films), against a bar of 15% and 90% for predicting no change", "least_change_taken_as_resolved": "57%"}, "Tauc gap": {"bar": "missed, with an error in a change of 23%, against a bar of 9% and 39% for predicting no change", "least_change_taken_as_resolved": "26%"}, "mean bond length": {"bar": "missed, with an error in a change of 2.7% among films, against a bar of 2% and 22% for predicting no change", "least_change_taken_as_resolved": "4%"}, "mean coordination number": {"bar": "missed, with an error in a change of 13% (15% among films), against a bar of 10% and 69% for predicting no change", "least_change_taken_as_resolved": "17%"}}}, "atoms_in_the_cell": {"Al": 5, "O": 70, "Ta": 25}, "density_g_per_cm3": 6.825, "youngs_modulus_gpa": 89.928, "mean_coordination": 5.4, "mean_bond_length_angstrom": 1.938, "formation_energy_ev_per_atom": -3.043, "bulk_modulus_gpa": 58.399, "shear_modulus_gpa": 36.164, "failures": [], "structure_from_the_learned_potential": {"cubic_cell_side_angstrom": 11.249, "positions_angstrom": {"Al": [[7.532, 8.602, 11.195], [2.917, 4.725, 1.177], [7.294, 4.036, 9.61], [0.362, 10.835, 2.851], [8.172, 4.069, 5.225]], "O": [[6.066, 8.969, 5.434], [1.661, 9.192, 6.457], [8.781, 4.837, 9.003], [3.143, 2.111, 0.399], [8.568, 1.513, 1.339], [9.504, 9.136, 7.367], [8.478, 3.002, 3.844], [1.031, 7.977, 10.953], [7.192, 10.864, 7.693], [10.521, 6.436, 7.66], [4.218, 0.464, 2.837], [4.531, 6.202, 7.103], [2.728, 9.688, 0.718], [3.112, 1.414, 5.605], [0.643, 9.917, 4.273], [6.442, 6.638, 8.93], [8.099, 7.059, 0.412], [5.133, 2.881, 4.055], [8.028, 2.487, 9.957], [6.75, 4.712, 11.109], [7.697, 6.915, 6.679], [8.733, 0.326, 4.934], [4.922, 0.031, 0.44], [9.524, 0.622, 7.679], [7.539, 9.889, 1.159], [1.021, 0.683, 6.799], [5.105, 8.839, 8.063], [2.969, 8.211, 9.621], [9.228, 6.286, 2.605], [2.066, 6.077, 8.172], [10.938, 4.265, 3.074], [1.9, 2.307, 8.689], [0.632, 7.18, 3.006], [6.283, 4.092, 8.188], [10.46, 7.761, 4.991], [9.807, 0.49, 10.345], [9.405, 5.333, 5.269], [2.202, 4.277, 10.816], [2.69, 8.591, 3.241], [0.169, 2.35, 0.885], [0.278, 9.555, 1.66], [1.686, 0.743, 2.464], [10.922, 3.089, 9.836], [0.22, 5.708, 10.049], [11.231, 9.713, 9.376], [5.36, 6.816, 3.845], [4.302, 0.125, 7.552], [8.188, 2.809, 6.473], [3.23, 7.618, 5.401], [9.247, 4.082, 0.653], [5.76, 8.454, 10.944], [6.572, 4.802, 5.45], [1.66, 0.37, 10.852], [3.984, 10.271, 5.336], [2.346, 6.413, 1.006], [8.319, 9.342, 9.843], [2.403, 10.464, 8.606], [4.457, 4.807, 1.953], [5.211, 9.24, 2.663], [2.608, 3.893, 6.675], [0.82, 2.559, 4.739], [2.16, 3.633, 2.352], [11.142, 3.645, 7.232], [3.707, 5.078, 4.739], [6.982, 4.899, 2.713], [6.792, 0.594, 3.087], [3.999, 6.039, 10.158], [10.493, 0.95, 3.057], [6.126, 0.738, 5.7], [1.149, 6.259, 5.397]], "Ta": [[6.278, 5.663, 7.222], [9.478, 2.247, 11.072], [2.775, 5.734, 6.274], [1.348, 8.263, 4.808], [9.542, 10.402, 8.982], [2.074, 6.39, 10.044], [10.492, 5.958, 3.796], [1.524, 2.474, 10.45], [8.093, 0.969, 6.541], [1.578, 8.169, 1.621], [1.288, 2.573, 6.571], [10.569, 4.79, 8.715], [5.601, 10.206, 6.91], [4.645, 1.2, 4.567], [6.022, 10.658, 1.822], [8.606, 1.322, 3.215], [0.692, 2.677, 2.779], [1.712, 9.738, 10.135], [5.252, 4.856, 3.598], [4.633, 8.435, 4.315], [2.566, 10.861, 6.749], [9.464, 7.481, 6.595], [4.954, 7.59, 9.554], [3.105, 0.412, 1.127], [7.952, 5.349, 1.137]]}}, "structure_relaxed_by_dft": {"cubic_cell_side_angstrom": 11.203, "positions_angstrom": {"Al": [[7.484, 8.536, 11.171], [2.947, 4.703, 1.116], [7.202, 3.964, 9.593], [0.404, 10.823, 2.813], [8.13, 4.11, 5.165]], "O": [[6.083, 8.945, 5.446], [1.677, 9.148, 6.454], [8.665, 4.782, 8.941], [3.154, 2.11, 0.316], [8.436, 1.484, 1.349], [9.429, 9.081, 7.305], [8.49, 3.008, 3.824], [1.006, 7.936, 10.9], [7.248, 10.841, 7.744], [10.439, 6.402, 7.633], [4.218, 0.464, 2.802], [4.483, 6.192, 7.108], [2.759, 9.657, 0.676], [3.142, 1.413, 5.595], [0.682, 9.93, 4.252], [6.395, 6.549, 8.952], [8.057, 6.975, 0.353], [5.124, 2.857, 4.034], [7.961, 2.42, 9.911], [6.68, 4.612, 11.116], [7.624, 6.854, 6.704], [8.75, 0.395, 4.979], [4.959, 0.057, 0.425], [9.535, 0.688, 7.684], [7.554, 9.804, 1.204], [1.009, 0.665, 6.716], [5.149, 8.807, 8.083], [2.928, 8.164, 9.545], [9.2, 6.286, 2.549], [2.003, 6.049, 8.112], [10.933, 4.289, 3.068], [1.846, 2.288, 8.614], [0.633, 7.211, 2.967], [6.165, 4.003, 8.189], [10.441, 7.773, 4.952], [9.738, 0.43, 10.327], [9.333, 5.408, 5.225], [2.15, 4.259, 10.749], [2.709, 8.568, 3.232], [0.144, 2.335, 0.852], [0.33, 9.559, 1.611], [1.717, 0.779, 2.432], [10.825, 3.04, 9.759], [0.164, 5.665, 10.02], [11.144, 9.665, 9.298], [5.364, 6.792, 3.838], [4.308, 0.112, 7.552], [8.194, 2.899, 6.46], [3.227, 7.59, 5.382], [9.218, 4.034, 0.64], [5.708, 8.388, 10.966], [6.508, 4.773, 5.434], [1.624, 0.378, 10.813], [4.013, 10.249, 5.307], [2.344, 6.388, 1.0], [8.234, 9.277, 9.807], [2.373, 10.462, 8.578], [4.471, 4.793, 1.925], [5.212, 9.208, 2.648], [2.62, 3.871, 6.646], [0.846, 2.546, 4.692], [2.177, 3.618, 2.289], [11.075, 3.65, 7.167], [3.683, 5.064, 4.703], [6.997, 4.864, 2.756], [6.753, 0.563, 3.187], [3.941, 5.984, 10.136], [10.463, 0.955, 3.008], [6.144, 0.769, 5.764], [1.137, 6.232, 5.323]], "Ta": [[6.216, 5.59, 7.238], [9.409, 2.174, 11.038], [2.746, 5.721, 6.244], [1.348, 8.263, 4.789], [9.431, 10.338, 8.901], [2.012, 6.358, 9.987], [10.468, 5.987, 3.753], [1.482, 2.443, 10.393], [8.088, 1.058, 6.569], [1.622, 8.149, 1.596], [1.281, 2.565, 6.548], [10.464, 4.737, 8.683], [5.648, 10.177, 6.93], [4.679, 1.163, 4.554], [6.041, 10.628, 1.827], [8.58, 1.308, 3.233], [0.708, 2.679, 2.754], [1.658, 9.704, 10.075], [5.236, 4.832, 3.594], [4.645, 8.413, 4.309], [2.579, 10.83, 6.716], [9.392, 7.41, 6.533], [4.916, 7.538, 9.548], [3.137, 0.421, 1.083], [7.925, 5.29, 1.138]]}}, "run_times": ["melt and quench on the learned potential PET-MAD-S 1.6 (with VASP's single points, to correct its pressure), 5 runs (99 to 100 atoms): 6,946 to 9,806 s each on 4 vCPUs (AMD EPYC).", "r²SCAN+rVV10 relaxation in VASP, 6 runs (99 to 100 atoms): 428 to 1,641 s each on 16 vCPUs (AMD EPYC, Intel Xeon).", "r²SCAN response to a field in VASP, 4 runs (99 to 100 atoms): 1,171 to 2,159 s each on 16 vCPUs (AMD EPYC, Intel Xeon).", "r²SCAN+rVV10 force constants in VASP, 4 runs (99 to 100 atoms): 468 to 894 s each on 16 vCPUs (AMD EPYC, Intel Xeon).", "r²SCAN+rVV10 elastic constants in VASP, 6 runs (99 to 100 atoms): 626 to 1,293 s each on 16 vCPUs (AMD EPYC, Intel Xeon).", "HSE06 levels in VASP, 4 runs (99 to 100 atoms): 209 to 467 s each on 16 vCPUs (AMD EPYC).", "r²SCAN optical spectrum in VASP, 4 runs (99 to 100 atoms): 417 to 936 s each on 16 vCPUs (AMD EPYC, Intel Xeon).", "melt and quench on the learned potential PET-MAD-S 1.6 (99 atoms): 3,576 s on 4 vCPUs (Intel Xeon)."]}